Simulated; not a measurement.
{"formula": "Cs5Au4I", "space_group": "P4/mmm", "property": "refractive index and optical absorption", "method": {"name": "r²SCAN by independent particles, moved to HSE06's gap, without excitons, local fields, phonons or spin–orbit coupling", "program": "dft", "known_error": "In our tests on 54 crystals with direct gaps over 1.2 eV, it missed the refractive index measured below the gap by 3% on average, while Abbe numbers were about a quarter too high, and absorption near the edge was often only half the measured."}, "notes": ["If p, d or f levels of Au and I form a band edge, spin–orbit coupling mixes them, which can shrink the spread between polarisations.", "The onsets share the error of HSE06's gap. In our tests on 150 semiconductors to which it gave 1 to 4 eV, HSE06 missed the measured gap by 0.3 eV on average, and was up to about 1 eV too narrow in ionic ones.", "The remaining notes are on the crystal's structure and ground state.", "In an intermetallic compound, boride, carbide or silicide of a transition metal, the gap in r²SCAN can be too wide as well as too narrow."], "caution": "Some of these results are doubtful; see the notes after them.", "structure": {"cell": {"a": 4.361, "c": 21.632}, "sites": [["Cs", "1a", 0, 0, 0], ["Cs", "2g", 0, 0, 0.1942], ["Cs", "2g", 0, 0, 0.3902], ["Au", "2h", 0.5, 0.5, 0.0972], ["Au", "2h", 0.5, 0.5, 0.2903], ["I", "1d", 0.5, 0.5, 0.5]], "relaxed_in": "r²SCAN", "starting_structure": "a calculated one from the Alexandria database"}, "values": {"refractive_index_at_long_wavelengths": 2.27, "electronic_permittivity": 5.18, "refractive_index_at_589_nm": 2.63, "refractive_index_at_589_nm_by_polarisation": {"across c": 2.64, "along c": 2.6}, "birefringence_at_long_wavelengths": 0.007, "birefringence_at_589_nm": 0.046, "abbe_number": null, "onset_of_direct_absorption_at_1_per_μm_eV": 2.21, "onset_above_band_gap_eV": 0.66, "onset_of_direct_absorption_at_10_per_μm_eV": 2.54, "direct_absorption_at_589_nm_per_μm": 0, "efficiency_of_an_ideal_solar_cell_0.5_μm_thick_by_direct_absorption_percent": 11.7}, "ground_state": {"method": "r²SCAN", "program": "dft", "energy_above_hull_meV_per_atom": 13, "magnetic_order": "none"}, "notes_on_the_results": {"notes": ["Every transition is moved down by 0.01 eV, which makes the least direct gap 2.19 eV, as in HSE06. The band gap in HSE06 is 1.55 eV, and without phonons nothing is absorbed between the two.", "The transition across r²SCAN's least direct gap, at M, is allowed: its Kane energy 2|p|²/m is 6.58 eV, as a mean over polarisations (9.9 across c and 0.00 along c). That is summed over the 2 transitions within about 0.03 eV of the lowest.", "Some polarisation reaches 1 per μm at 2.20 eV, and at 2.37 eV all of them do, a spread of 0.17 eV. By axis, it is first reached at 2.20 eV across c and 2.37 eV along c.", "Up to 9 eV, the mean ε₂, smoothed by 0.1 eV, has peaks of 7.4 at 3.8 eV and 3.2 at 6.9 eV.", "The mean index rises by 0.3937 from 656 to 486 nm, for an Abbe number of 4.1, which doesn't count, since the crystal absorbs at or near those wavelengths.", "Sunlight (AM1.5G) offers 27.3 mA/cm² above the band gap of 1.55 eV, of which a film 500 nm thick on a mirror, with no reflection at its front, absorbs 10.4 by direct transitions. With only the radiative loss of a perfect absorber with that gap, a film's efficiency would be 11.7%. With so indirect a gap a real film also absorbs with a phonon's help, as silicon does, and could be far more efficient.", "Spin–orbit coupling, which is left out, narrows the least direct gap by 0.30 eV, and may move the onsets by as much. The absorption at 589 nm could then be much stronger. A solar cell's efficiency could be far from this one."]}, "run_times": {"this_property": ["HSE06 single point with band energies (10 atoms, 36 k-points, bands at 3 k-points): 28 s on 16 vCPUs (AMD EPYC).", "r²SCAN single point with independent-particle optics (10 atoms, 50 k-points, 138 bands, k·p interpolation between the k-points): 45 s on 4 vCPUs (AMD EPYC).", "r²SCAN single point with independent-particle optics (10 atoms, 50 k-points, 1 k-point for the optics, 23 empty bands): 15 s on 4 vCPUs (AMD EPYC).", "Together these used 11 vCPU-minutes."]}}